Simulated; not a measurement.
{"material": "amorphous BaCaO₂ on GaN", "family": "amorphous insulators on GaN and silicon carbide", "design": {"channel": "GaN", "host": "Ca", "guest": "Ba", "share": 0.5, "nitrogen": 0}, "what": "one periodic stack of amorphous BaCaO₂ and GaN(0001), with two interfaces", "formula": "Ba26Ca26Ga120H18N120O61", "method": "Quenched from the melt with the learned potential PET-MAD, and partly relaxed in r²SCAN with the channel's inner planes held. The barriers use this stack's line-up, HSE06 edges for the channel, and dielectric-dependent PBE0 edges for the vibrating glass. The channel is two mirrored halves, whose backs are capped with hydrogen and face each other across a gap.", "check_against_measurements": {"summary": "Barriers for holes were compared with 18 photoemission values from three groups, mostly of simple oxides on GaN. A change of insulator within one group's values was 0.63 eV off, against 1.03 eV for predicting no change, but among the metal oxides alone it was hardly better than predicting no change. Barriers for electrons failed the same check (1.6 eV off, no better than no change), and oxynitrides, the interface's own dipole and the other properties are unchecked.", "properties": {"barrier for holes": {"bar": "missed, with an error in a change of 0.63 eV, where 0.5 was allowed and predicting no change gives 1.03", "least_change_taken_as_resolved": "0.65 eV"}}, "failed": {"barrier for electrons": "an error in a change of 1.63 eV, against a bar of 0.50 and 1.60 for predicting no change"}}, "known_limit": "Against 12 measured cases on GaN and SiC, ten of this method's conduction edges were within about 0.8 eV, as often high as low. MgO's was about 3 eV too low, and that of an oxide of Al and Ti 1.5 eV too high. So a change in the barrier for electrons between insulators was no better than predicting none.", "caveats": ["By our own rule, a cell is partly crystallised if its cations' strongest Bragg peak is over half a perfect crystal's. Glassy ones have 0.15 to 0.4 of it, and some lie between.", "The hybrid's gaps of these glasses can miss those of real films by about 2 eV either way. Silica's is 9.9 eV against a measured 8.9 (Afanas'ev and Stesmans, 2000), and MgO's barriers on GaN are 2.3 eV for holes and 0.1 for electrons, against a measured 1.2 and 2.8 (Supardan and colleagues, 2019)."], "quench_ps": 13.8, "partly_crystallised": false, "strongest_bragg_peak_of_the_cations": 0.195, "barriers_ev": {"electrons": 1.2, "holes": -0.296}, "r2scan_gap_at_one_k_point_ev": 1.212, "largest_force_left_ev_angstrom": 0.122, "structure_from_learned_potential": {"lattice_angstrom": [[9.567, 5.524, 0.0], [-9.567, 5.524, 0.0], [0.0, 0.0, 55.075]], "sites_fractional": [["Ga", 0.9915, 0.4873, 0.5117], ["Ga", 0.1715, 0.848, 0.5099], ["Ga", 0.0027, 0.002, 0.5033], ["Ga", 0.1746, 0.335, 0.5122], ["Ga", 0.3256, 0.6752, 0.5102], ["Ga", 0.3557, 0.1697, 0.5096], ["Ga", 0.5097, 0.5045, 0.5094], ["Ga", 0.6653, 0.8303, 0.5135], ["Ga", 0.5055, 0.0046, 0.5007], ["Ga", 0.6448, 0.3184, 0.5068], ["Ga", 0.8409, 0.6674, 0.511], ["Ga", 0.831, 0.1657, 0.5143], ["N", 0.155, 0.6675, 0.4989], ["N", 0.3373, 0.0013, 0.4955], ["N", 0.1778, 0.1667, 0.4996], ["N", 0.3377, 0.5091, 0.4995], ["N", 0.5024, 0.8339, 0.4982], ["N", 0.4956, 0.3401, 0.4947], ["N", 0.6759, 0.6737, 0.4986], ["N", 0.832, 0.9999, 0.4999], ["N", 0.675, 0.1692, 0.4963], ["N", 0.8238, 0.4898, 0.4995], ["N", 0.0018, 0.8351, 0.4968], ["N", 0.0014, 0.3256, 0.4996], ["Ga", 0.1644, 0.6661, 0.4631], ["Ga", 0.3311, 0.9999, 0.4606], ["Ga", 0.1703, 0.1694, 0.4624], ["Ga", 0.3341, 0.501, 0.4634], ["Ga", 0.5003, 0.8299, 0.4619], ["Ga", 0.4994, 0.3348, 0.4606], ["Ga", 0.6683, 0.6678, 0.4631], ["Ga", 0.8303, 0.9999, 0.4629], ["Ga", 0.6709, 0.1696, 0.4609], ["Ga", 0.833, 0.4994, 0.4631], ["Ga", 0.9997, 0.8315, 0.4615], ["Ga", 0.0002, 0.3321, 0.4637], ["N", 0.0, 0.5, 0.4507], ["N", 0.1667, 0.8333, 0.4507], ["N", 0.0, 0.0, 0.4507], ["N", 0.1667, 0.3333, 0.4507], ["N", 0.3333, 0.6667, 0.4507], ["N", 0.3333, 0.1667, 0.4507], ["N", 0.5, 0.5, 0.4507], ["N", 0.6667, 0.8333, 0.4507], ["N", 0.5, 0.0, 0.4507], ["N", 0.6667, 0.3333, 0.4507], ["N", 0.8333, 0.6667, 0.4507], ["N", 0.8333, 0.1667, 0.4507], ["Ga", 0.0, 0.5, 0.4151], ["Ga", 0.1667, 0.8333, 0.4151], ["Ga", 0.0, 0.0, 0.4151], ["Ga", 0.1667, 0.3333, 0.4151], ["Ga", 0.3333, 0.6667, 0.4151], ["Ga", 0.3333, 0.1667, 0.4151], ["Ga", 0.5, 0.5, 0.4151], ["Ga", 0.6667, 0.8333, 0.4151], ["Ga", 0.5, 0.0, 0.4151], ["Ga", 0.6667, 0.3333, 0.4151], ["Ga", 0.8333, 0.6667, 0.4151], ["Ga", 0.8333, 0.1667, 0.4151], ["N", 0.1667, 0.6667, 0.4035], ["N", 0.3333, 1.0, 0.4035], ["N", 0.1667, 0.1667, 0.4035], ["N", 0.3333, 0.5, 0.4035], ["N", 0.5, 0.8333, 0.4035], ["N", 0.5, 0.3333, 0.4035], ["N", 0.6667, 0.6667, 0.4035], ["N", 0.8333, 1.0, 0.4035], ["N", 0.6667, 0.1667, 0.4035], ["N", 0.8333, 0.5, 0.4035], ["N", 0.0, 0.8333, 0.4035], ["N", 1.0, 0.3333, 0.4035], ["Ga", 0.1667, 0.6667, 0.368], ["Ga", 0.3333, 1.0, 0.368], ["Ga", 0.1667, 0.1667, 0.368], ["Ga", 0.3333, 0.5, 0.368], ["Ga", 0.5, 0.8333, 0.368], ["Ga", 0.5, 0.3333, 0.368], ["Ga", 0.6667, 0.6667, 0.368], ["Ga", 0.8333, 1.0, 0.368], ["Ga", 0.6667, 0.1667, 0.368], ["Ga", 0.8333, 0.5, 0.368], ["Ga", 0.0, 0.8333, 0.368], ["Ga", 1.0, 0.3333, 0.368], ["N", 0.0, 0.5, 0.3564], ["N", 0.1667, 0.8333, 0.3564], ["N", 0.0, 0.0, 0.3564], ["N", 0.1667, 0.3333, 0.3564], ["N", 0.3333, 0.6667, 0.3564], ["N", 0.3333, 0.1667, 0.3564], ["N", 0.5, 0.5, 0.3564], ["N", 0.6667, 0.8333, 0.3564], ["N", 0.5, 0.0, 0.3564], ["N", 0.6667, 0.3333, 0.3564], ["N", 0.8333, 0.6667, 0.3564], ["N", 0.8333, 0.1667, 0.3564], ["Ga", 0.0, 0.5, 0.3208], ["Ga", 0.1667, 0.8333, 0.3208], ["Ga", 0.0, 0.0, 0.3208], ["Ga", 0.1667, 0.3333, 0.3208], ["Ga", 0.3333, 0.6667, 0.3208], ["Ga", 0.3333, 0.1667, 0.3208], ["Ga", 0.5, 0.5, 0.3208], ["Ga", 0.6667, 0.8333, 0.3208], ["Ga", 0.5, 0.0, 0.3208], ["Ga", 0.6667, 0.3333, 0.3208], ["Ga", 0.8333, 0.6667, 0.3208], ["Ga", 0.8333, 0.1667, 0.3208], ["N", 0.1667, 0.6667, 0.3092], ["N", 0.3333, 1.0, 0.3092], ["N", 0.1667, 0.1667, 0.3092], ["N", 0.3333, 0.5, 0.3092], ["N", 0.5, 0.8333, 0.3092], ["N", 0.5, 0.3333, 0.3092], ["N", 0.6667, 0.6667, 0.3092], ["N", 0.8333, 1.0, 0.3092], ["N", 0.6667, 0.1667, 0.3092], ["N", 0.8333, 0.5, 0.3092], ["N", 0.0, 0.8333, 0.3092], ["N", 1.0, 0.3333, 0.3092], ["H", 0.3333, 1.0, 0.2907], ["H", 0.1667, 0.1667, 0.2907], ["H", 0.3333, 0.5, 0.2907], ["H", 0.5, 0.8333, 0.2907], ["H", 0.6667, 0.6667, 0.2907], ["H", 0.6667, 0.1667, 0.2907], ["H", 0.8333, 0.5, 0.2907], ["H", 0.0, 0.8333, 0.2907], ["H", 1.0, 0.3333, 0.2907], ["Ga", 0.9792, 0.4989, 0.9968], ["Ga", 0.1438, 0.8139, 0.0008], ["Ga", 0.9941, 0.0057, 0.9978], ["Ga", 0.1786, 0.3448, 0.9971], ["Ga", 0.3348, 0.6632, 0.0065], ["Ga", 0.3322, 0.1609, 0.998], ["Ga", 0.5244, 0.4962, 0.999], ["Ga", 0.6623, 0.826, 0.9979], ["Ga", 0.4948, 0.9977, 0.9976], ["Ga", 0.6793, 0.3289, 0.005], ["Ga", 0.8483, 0.6693, 0.0021], ["Ga", 0.8317, 0.1873, 0.0019], ["N", 0.1636, 0.6573, 0.0111], ["N", 0.3217, 0.9867, 0.0095], ["N", 0.1679, 0.171, 0.0095], ["N", 0.3506, 0.5027, 0.011], ["N", 0.4998, 0.8339, 0.011], ["N", 0.5025, 0.3227, 0.0116], ["N", 0.678, 0.671, 0.0114], ["N", 0.8262, 0.0069, 0.0092], ["N", 0.6554, 0.153, 0.0142], ["N", 0.8306, 0.501, 0.015], ["N", 0.9996, 0.8464, 0.0128], ["N", 0.0095, 0.3441, 0.0101], ["Ga", 0.1644, 0.6653, 0.0475], ["Ga", 0.3323, 0.9988, 0.046], ["Ga", 0.1665, 0.1668, 0.0458], ["Ga", 0.3352, 0.4977, 0.0473], ["Ga", 0.5025, 0.8362, 0.0472], ["Ga", 0.4993, 0.3316, 0.0472], ["Ga", 0.668, 0.6674, 0.0469], ["Ga", 0.8326, 0.0007, 0.0461], ["Ga", 0.6651, 0.1639, 0.0487], ["Ga", 0.834, 0.5008, 0.0491], ["Ga", 0.0001, 0.836, 0.0478], ["Ga", 0.0027, 0.3359, 0.0463], ["N", 0.0, 0.5, 0.0588], ["N", 0.1667, 0.8333, 0.0588], ["N", 0.0, 0.0, 0.0588], ["N", 0.1667, 0.3333, 0.0588], ["N", 0.3333, 0.6667, 0.0588], ["N", 0.3333, 0.1667, 0.0588], ["N", 0.5, 0.5, 0.0588], ["N", 0.6667, 0.8333, 0.0588], ["N", 0.5, 0.0, 0.0588], ["N", 0.6667, 0.3333, 0.0588], ["N", 0.8333, 0.6667, 0.0588], ["N", 0.8333, 0.1667, 0.0588], ["Ga", 0.0, 0.5, 0.0943], ["Ga", 0.1667, 0.8333, 0.0943], ["Ga", 0.0, 0.0, 0.0943], ["Ga", 0.1667, 0.3333, 0.0943], ["Ga", 0.3333, 0.6667, 0.0943], ["Ga", 0.3333, 0.1667, 0.0943], ["Ga", 0.5, 0.5, 0.0943], ["Ga", 0.6667, 0.8333, 0.0943], ["Ga", 0.5, 0.0, 0.0943], ["Ga", 0.6667, 0.3333, 0.0943], ["Ga", 0.8333, 0.6667, 0.0943], ["Ga", 0.8333, 0.1667, 0.0943], ["N", 0.1667, 0.6667, 0.1059], ["N", 0.3333, 1.0, 0.1059], ["N", 0.1667, 0.1667, 0.1059], ["N", 0.3333, 0.5, 0.1059], ["N", 0.5, 0.8333, 0.1059], ["N", 0.5, 0.3333, 0.1059], ["N", 0.6667, 0.6667, 0.1059], ["N", 0.8333, 1.0, 0.1059], ["N", 0.6667, 0.1667, 0.1059], ["N", 0.8333, 0.5, 0.1059], ["N", 0.0, 0.8333, 0.1059], ["N", 1.0, 0.3333, 0.1059], ["Ga", 0.1667, 0.6667, 0.1415], ["Ga", 0.3333, 1.0, 0.1415], ["Ga", 0.1667, 0.1667, 0.1415], ["Ga", 0.3333, 0.5, 0.1415], ["Ga", 0.5, 0.8333, 0.1415], ["Ga", 0.5, 0.3333, 0.1415], ["Ga", 0.6667, 0.6667, 0.1415], ["Ga", 0.8333, 1.0, 0.1415], ["Ga", 0.6667, 0.1667, 0.1415], ["Ga", 0.8333, 0.5, 0.1415], ["Ga", 0.0, 0.8333, 0.1415], ["Ga", 1.0, 0.3333, 0.1415], ["N", 0.0, 0.5, 0.1531], ["N", 0.1667, 0.8333, 0.1531], ["N", 0.0, 0.0, 0.1531], ["N", 0.1667, 0.3333, 0.1531], ["N", 0.3333, 0.6667, 0.1531], ["N", 0.3333, 0.1667, 0.1531], ["N", 0.5, 0.5, 0.1531], ["N", 0.6667, 0.8333, 0.1531], ["N", 0.5, 0.0, 0.1531], ["N", 0.6667, 0.3333, 0.1531], ["N", 0.8333, 0.6667, 0.1531], ["N", 0.8333, 0.1667, 0.1531], ["Ga", 0.0, 0.5, 0.1886], ["Ga", 0.1667, 0.8333, 0.1886], ["Ga", 0.0, 0.0, 0.1886], ["Ga", 0.1667, 0.3333, 0.1886], ["Ga", 0.3333, 0.6667, 0.1886], ["Ga", 0.3333, 0.1667, 0.1886], ["Ga", 0.5, 0.5, 0.1886], ["Ga", 0.6667, 0.8333, 0.1886], ["Ga", 0.5, 0.0, 0.1886], ["Ga", 0.6667, 0.3333, 0.1886], ["Ga", 0.8333, 0.6667, 0.1886], ["Ga", 0.8333, 0.1667, 0.1886], ["N", 0.1667, 0.6667, 0.2003], ["N", 0.3333, 1.0, 0.2003], ["N", 0.1667, 0.1667, 0.2003], ["N", 0.3333, 0.5, 0.2003], ["N", 0.5, 0.8333, 0.2003], ["N", 0.5, 0.3333, 0.2003], ["N", 0.6667, 0.6667, 0.2003], ["N", 0.8333, 1.0, 0.2003], ["N", 0.6667, 0.1667, 0.2003], ["N", 0.8333, 0.5, 0.2003], ["N", 0.0, 0.8333, 0.2003], ["N", 1.0, 0.3333, 0.2003], ["H", 0.3333, 1.0, 0.2188], ["H", 0.1667, 0.1667, 0.2188], ["H", 0.3333, 0.5, 0.2188], ["H", 0.5, 0.8333, 0.2188], ["H", 0.6667, 0.6667, 0.2188], ["H", 0.6667, 0.1667, 0.2188], ["H", 0.8333, 0.5, 0.2188], ["H", 0.0, 0.8333, 0.2188], ["H", 1.0, 0.3333, 0.2188], ["O", 0.2765, 0.237, 0.8557], ["O", 0.8499, 0.7745, 0.8929], ["O", 0.2006, 0.9129, 0.5414], ["Ca", 0.5956, 0.2954, 0.9547], ["Ca", 0.6388, 0.5889, 0.6925], ["O", 0.7293, 0.6749, 0.7581], ["O", 0.75, 0.9944, 0.9138], ["Ba", 0.3837, 0.2809, 0.5741], ["O", 0.7036, 0.4002, 0.6651], ["O", 0.5672, 0.5896, 0.8392], ["O", 0.5567, 0.208, 0.918], ["O", 0.4866, 0.6576, 0.7117], ["Ba", 0.4703, 0.8419, 0.6703], ["O", 0.6471, 0.9676, 0.7988], ["O", 0.5236, 0.0312, 0.9649], ["O", 0.9653, 0.2071, 0.7963], ["Ca", 0.4186, 0.8345, 0.7786], ["O", 0.5406, 0.4955, 0.5419], ["O", 0.5076, 0.2032, 0.5327], ["Ca", 0.2414, 0.995, 0.6779], ["O", 0.9869, 0.669, 0.9784], ["Ba", 0.1677, 0.486, 0.7752], ["Ba", 0.4374, 0.326, 0.8927], ["O", 0.8615, 0.6859, 0.7097], ["O", 0.2414, 0.7035, 0.7509], ["Ca", 0.4847, 0.5441, 0.7471], ["Ba", 0.545, 0.6785, 0.6134], ["O", 0.8844, 0.0516, 0.7428], ["O", 0.1931, 0.0837, 0.5984], ["Ba", 0.6839, 0.7403, 0.7976], ["Ba", 0.625, 0.909, 0.7276], ["Ca", 0.9113, 0.8557, 0.7383], ["Ca", 0.249, 0.6043, 0.7161], ["O", 0.171, 0.1688, 0.6793], ["Ba", 0.5248, 0.0666, 0.8276], ["Ca", 0.1664, 0.1741, 0.9483], ["Ba", 0.9787, 0.6072, 0.6805], ["O", 0.0397, 0.4522, 0.702], ["Ba", 0.3822, 0.6778, 0.8328], ["O", 0.9016, 0.1698, 0.6058], ["O", 0.1591, 0.4801, 0.8234], ["Ca", 0.2716, 0.9042, 0.7336], ["Ba", 0.1453, 0.9427, 0.8033], ["O", 0.6487, 0.3388, 0.8432], ["Ca", 0.4425, 0.5598, 0.9503], ["O", 0.9135, 0.8794, 0.8311], ["Ba", 0.8895, 0.6834, 0.6208], ["Ca", 0.7176, 0.6713, 0.5642], ["O", 0.085, 0.7458, 0.592], ["Ba", 0.5249, 0.371, 0.6363], ["Ca", 0.0545, 0.9124, 0.5724], ["O", 0.4349, 0.6362, 0.7828], ["O", 0.7443, 0.3219, 0.7612], ["Ba", 0.8012, 0.6388, 0.854], ["Ca", 0.3252, 0.2802, 0.71], ["O", 0.6289, 0.7934, 0.965], ["O", 0.5687, 0.9173, 0.6017], ["Ca", 0.7072, 0.0098, 0.951], ["Ba", 0.4847, 0.9683, 0.5604], ["Ba", 0.6816, 0.1476, 0.6254], ["O", 0.0898, 0.8728, 0.647], ["O", 0.4454, 0.0622, 0.656], ["Ba", 0.7305, 0.1603, 0.8861], ["O", 0.3394, 0.4847, 0.592], ["O", 0.848, 0.8462, 0.5919], ["O", 0.9719, 0.9943, 0.9646], ["Ca", 0.7754, 0.9939, 0.579], ["Ba", 0.0737, 0.3601, 0.5793], ["O", 0.2208, 0.1043, 0.9143], ["Ca", 0.1138, 0.1642, 0.766], ["O", 0.2093, 0.3368, 0.5444], ["Ba", 0.0468, 0.08, 0.6331], ["O", 0.6401, 0.8123, 0.5466], ["O", 0.8039, 0.3244, 0.9782], ["O", 0.3503, 0.1666, 0.9648], ["O", 0.9794, 0.4641, 0.5448], ["Ca", 0.5873, 0.1965, 0.687], ["Ba", 0.04, 0.0386, 0.8799], ["Ca", 0.1052, 0.6852, 0.5553], ["O", 0.6785, 0.05, 0.6892], ["O", 0.2209, 0.3827, 0.9649], ["Ba", 0.905, 0.3644, 0.825], ["O", 0.8935, 0.691, 0.5431], ["Ba", 0.2937, 0.9402, 0.6163], ["O", 0.263, 0.7964, 0.6951], ["Ca", 0.7808, 0.1382, 0.7709], ["Ca", 0.457, 0.3539, 0.8296], ["O", 0.5846, 0.4921, 0.9676], ["Ca", 0.7802, 0.5212, 0.7409], ["Ca", 0.3634, 0.0398, 0.9338], ["O", 0.6627, 0.5121, 0.596], ["O", 0.3873, 0.1174, 0.7115], ["O", 0.4982, 0.0046, 0.7511], ["Ba", 0.9717, 0.2091, 0.7018], ["O", 0.2691, 0.2143, 0.8001], ["O", 0.9306, 0.1981, 0.8531], ["Ca", 0.1371, 0.2644, 0.8279], ["O", 0.5445, 0.1793, 0.5922], ["O", 0.7802, 0.1395, 0.5462], ["Ba", 0.8297, 0.7632, 0.9391], ["O", 0.6115, 0.9562, 0.8562], ["Ca", 0.524, 0.2139, 0.7475], ["Ba", 0.7267, 0.3674, 0.5642], ["Ca", 0.391, 0.565, 0.5548], ["O", 0.5736, 0.6067, 0.6542], ["O", 0.5601, 0.4147, 0.7244], ["O", 0.1197, 0.9617, 0.7564], ["O", 0.2435, 0.3567, 0.7414], ["O", 0.3146, 0.7042, 0.543], ["Ba", 0.6175, 0.7728, 0.888], ["O", 0.315, 0.8578, 0.8122], ["Ca", 0.8083, 0.0132, 0.8295], ["O", 0.4914, 0.5566, 0.9133]]}, "structure_after_r2scan": {"lattice_angstrom": [[9.567, 5.524, 0.0], [-9.567, 5.524, 0.0], [0.0, 0.0, 55.075]], "sites_fractional": [["Ga", 0.9893, 0.4854, 0.5117], ["Ga", 0.1697, 0.8459, 0.5102], ["Ga", 0.0019, 0.0007, 0.5036], ["Ga", 0.1716, 0.3324, 0.5116], ["Ga", 0.3235, 0.6739, 0.5103], ["Ga", 0.3539, 0.169, 0.5095], ["Ga", 0.5073, 0.5026, 0.5095], ["Ga", 0.6629, 0.8287, 0.5135], ["Ga", 0.505, 0.0076, 0.5027], ["Ga", 0.6456, 0.3192, 0.5076], ["Ga", 0.8393, 0.6669, 0.511], ["Ga", 0.8305, 0.1643, 0.5141], ["N", 0.1533, 0.6661, 0.4988], ["N", 0.3354, 0.0002, 0.4957], ["N", 0.1764, 0.1655, 0.499], ["N", 0.336, 0.508, 0.4994], ["N", 0.5003, 0.8352, 0.4986], ["N", 0.4958, 0.3388, 0.4948], ["N", 0.6735, 0.6719, 0.4986], ["N", 0.8311, 0.9983, 0.4997], ["N", 0.6749, 0.1696, 0.4965], ["N", 0.8232, 0.4901, 0.4993], ["N", 0.0011, 0.8342, 0.4968], ["N", 0.0001, 0.325, 0.4993], ["Ga", 0.164, 0.6659, 0.4633], ["Ga", 0.3317, 0.9997, 0.461], ["Ga", 0.1702, 0.1691, 0.4625], ["Ga", 0.334, 0.5011, 0.4636], ["Ga", 0.5001, 0.8311, 0.4625], ["Ga", 0.4997, 0.3347, 0.4609], ["Ga", 0.6681, 0.6676, 0.4633], ["Ga", 0.8302, 0.9998, 0.4631], ["Ga", 0.6703, 0.1692, 0.4614], ["Ga", 0.8325, 0.4991, 0.4633], ["Ga", 0.9997, 0.8314, 0.4617], ["Ga", 0.9998, 0.332, 0.4637], ["N", 0.0, 0.5, 0.4507], ["N", 0.1667, 0.8333, 0.4507], ["N", 0.0, 0.0, 0.4507], ["N", 0.1667, 0.3333, 0.4507], ["N", 0.3333, 0.6667, 0.4507], ["N", 0.3333, 0.1667, 0.4507], ["N", 0.5, 0.5, 0.4507], ["N", 0.6667, 0.8333, 0.4507], ["N", 0.5, 0.0, 0.4507], ["N", 0.6667, 0.3333, 0.4507], ["N", 0.8333, 0.6667, 0.4507], ["N", 0.8333, 0.1667, 0.4507], ["Ga", 0.0, 0.5, 0.4151], ["Ga", 0.1667, 0.8333, 0.4151], ["Ga", 0.0, 0.0, 0.4151], ["Ga", 0.1667, 0.3333, 0.4151], ["Ga", 0.3333, 0.6667, 0.4151], ["Ga", 0.3333, 0.1667, 0.4151], ["Ga", 0.5, 0.5, 0.4151], ["Ga", 0.6667, 0.8333, 0.4151], ["Ga", 0.5, 0.0, 0.4151], ["Ga", 0.6667, 0.3333, 0.4151], ["Ga", 0.8333, 0.6667, 0.4151], ["Ga", 0.8333, 0.1667, 0.4151], ["N", 0.1667, 0.6667, 0.4035], ["N", 0.3333, 1.0, 0.4035], ["N", 0.1667, 0.1667, 0.4035], ["N", 0.3333, 0.5, 0.4035], ["N", 0.5, 0.8333, 0.4035], ["N", 0.5, 0.3333, 0.4035], ["N", 0.6667, 0.6667, 0.4035], ["N", 0.8333, 1.0, 0.4035], ["N", 0.6667, 0.1667, 0.4035], ["N", 0.8333, 0.5, 0.4035], ["N", 0.0, 0.8333, 0.4035], ["N", 1.0, 0.3333, 0.4035], ["Ga", 0.1667, 0.6667, 0.368], ["Ga", 0.3333, 1.0, 0.368], ["Ga", 0.1667, 0.1667, 0.368], ["Ga", 0.3333, 0.5, 0.368], ["Ga", 0.5, 0.8333, 0.368], ["Ga", 0.5, 0.3333, 0.368], ["Ga", 0.6667, 0.6667, 0.368], ["Ga", 0.8333, 1.0, 0.368], ["Ga", 0.6667, 0.1667, 0.368], ["Ga", 0.8333, 0.5, 0.368], ["Ga", 0.0, 0.8333, 0.368], ["Ga", 1.0, 0.3333, 0.368], ["N", 0.0, 0.5, 0.3564], ["N", 0.1667, 0.8333, 0.3564], ["N", 0.0, 0.0, 0.3564], ["N", 0.1667, 0.3333, 0.3564], ["N", 0.3333, 0.6667, 0.3564], ["N", 0.3333, 0.1667, 0.3564], ["N", 0.5, 0.5, 0.3564], ["N", 0.6667, 0.8333, 0.3564], ["N", 0.5, 0.0, 0.3564], ["N", 0.6667, 0.3333, 0.3564], ["N", 0.8333, 0.6667, 0.3564], ["N", 0.8333, 0.1667, 0.3564], ["Ga", 0.0, 0.5, 0.3208], ["Ga", 0.1667, 0.8333, 0.3208], ["Ga", 0.0, 0.0, 0.3208], ["Ga", 0.1667, 0.3333, 0.3208], ["Ga", 0.3333, 0.6667, 0.3208], ["Ga", 0.3333, 0.1667, 0.3208], ["Ga", 0.5, 0.5, 0.3208], ["Ga", 0.6667, 0.8333, 0.3208], ["Ga", 0.5, 0.0, 0.3208], ["Ga", 0.6667, 0.3333, 0.3208], ["Ga", 0.8333, 0.6667, 0.3208], ["Ga", 0.8333, 0.1667, 0.3208], ["N", 0.1667, 0.6667, 0.3092], ["N", 0.3333, 1.0, 0.3092], ["N", 0.1667, 0.1667, 0.3092], ["N", 0.3333, 0.5, 0.3092], ["N", 0.5, 0.8333, 0.3092], ["N", 0.5, 0.3333, 0.3092], ["N", 0.6667, 0.6667, 0.3092], ["N", 0.8333, 1.0, 0.3092], ["N", 0.6667, 0.1667, 0.3092], ["N", 0.8333, 0.5, 0.3092], ["N", 0.0, 0.8333, 0.3092], ["N", 1.0, 0.3333, 0.3092], ["H", 0.3333, 1.0, 0.2907], ["H", 0.1667, 0.1667, 0.2907], ["H", 0.3333, 0.5, 0.2907], ["H", 0.5, 0.8333, 0.2907], ["H", 0.6667, 0.6667, 0.2907], ["H", 0.6667, 0.1667, 0.2907], ["H", 0.8333, 0.5, 0.2907], ["H", 0.0, 0.8333, 0.2907], ["H", 1.0, 0.3333, 0.2907], ["Ga", 0.9889, 0.5072, 0.998], ["Ga", 0.1453, 0.8158, 0.0007], ["Ga", 0.995, 0.006, 0.9976], ["Ga", 0.1767, 0.3443, 0.997], ["Ga", 0.3373, 0.664, 0.0066], ["Ga", 0.3314, 0.1624, 0.9976], ["Ga", 0.5229, 0.4965, 0.9988], ["Ga", 0.6629, 0.8276, 0.9978], ["Ga", 0.4902, 0.9952, 0.998], ["Ga", 0.6771, 0.3249, 0.0036], ["Ga", 0.8479, 0.6677, 0.0011], ["Ga", 0.8275, 0.1862, 0.0007], ["N", 0.1682, 0.6613, 0.012], ["N", 0.3199, 0.9885, 0.0099], ["N", 0.1676, 0.1718, 0.0098], ["N", 0.3493, 0.5017, 0.0111], ["N", 0.5007, 0.8344, 0.0115], ["N", 0.5031, 0.3232, 0.0114], ["N", 0.6784, 0.671, 0.0111], ["N", 0.8269, 0.0079, 0.0091], ["N", 0.6529, 0.1509, 0.0144], ["N", 0.8297, 0.4978, 0.0141], ["N", 0.9981, 0.8442, 0.0127], ["N", 0.0065, 0.3442, 0.0097], ["Ga", 0.1652, 0.6659, 0.0478], ["Ga", 0.332, 0.9991, 0.046], ["Ga", 0.1666, 0.1668, 0.0456], ["Ga", 0.3352, 0.4975, 0.0471], ["Ga", 0.5027, 0.8366, 0.0472], ["Ga", 0.4996, 0.3313, 0.0468], ["Ga", 0.6685, 0.6676, 0.0466], ["Ga", 0.8325, 0.0011, 0.0457], ["Ga", 0.6649, 0.1641, 0.0485], ["Ga", 0.8332, 0.5003, 0.0485], ["Ga", 0.9996, 0.8357, 0.0475], ["Ga", 0.0019, 0.3355, 0.0461], ["N", 0.0, 0.5, 0.0588], ["N", 0.1667, 0.8333, 0.0588], ["N", 0.0, 0.0, 0.0588], ["N", 0.1667, 0.3333, 0.0588], ["N", 0.3333, 0.6667, 0.0588], ["N", 0.3333, 0.1667, 0.0588], ["N", 0.5, 0.5, 0.0588], ["N", 0.6667, 0.8333, 0.0588], ["N", 0.5, 0.0, 0.0588], ["N", 0.6667, 0.3333, 0.0588], ["N", 0.8333, 0.6667, 0.0588], ["N", 0.8333, 0.1667, 0.0588], ["Ga", 0.0, 0.5, 0.0943], ["Ga", 0.1667, 0.8333, 0.0943], ["Ga", 0.0, 0.0, 0.0943], ["Ga", 0.1667, 0.3333, 0.0943], ["Ga", 0.3333, 0.6667, 0.0943], ["Ga", 0.3333, 0.1667, 0.0943], ["Ga", 0.5, 0.5, 0.0943], ["Ga", 0.6667, 0.8333, 0.0943], ["Ga", 0.5, 0.0, 0.0943], ["Ga", 0.6667, 0.3333, 0.0943], ["Ga", 0.8333, 0.6667, 0.0943], ["Ga", 0.8333, 0.1667, 0.0943], ["N", 0.1667, 0.6667, 0.1059], ["N", 0.3333, 1.0, 0.1059], ["N", 0.1667, 0.1667, 0.1059], ["N", 0.3333, 0.5, 0.1059], ["N", 0.5, 0.8333, 0.1059], ["N", 0.5, 0.3333, 0.1059], ["N", 0.6667, 0.6667, 0.1059], ["N", 0.8333, 1.0, 0.1059], ["N", 0.6667, 0.1667, 0.1059], ["N", 0.8333, 0.5, 0.1059], ["N", 0.0, 0.8333, 0.1059], ["N", 1.0, 0.3333, 0.1059], ["Ga", 0.1667, 0.6667, 0.1415], ["Ga", 0.3333, 1.0, 0.1415], ["Ga", 0.1667, 0.1667, 0.1415], ["Ga", 0.3333, 0.5, 0.1415], ["Ga", 0.5, 0.8333, 0.1415], ["Ga", 0.5, 0.3333, 0.1415], ["Ga", 0.6667, 0.6667, 0.1415], ["Ga", 0.8333, 1.0, 0.1415], ["Ga", 0.6667, 0.1667, 0.1415], ["Ga", 0.8333, 0.5, 0.1415], ["Ga", 0.0, 0.8333, 0.1415], ["Ga", 1.0, 0.3333, 0.1415], ["N", 0.0, 0.5, 0.1531], ["N", 0.1667, 0.8333, 0.1531], ["N", 0.0, 0.0, 0.1531], ["N", 0.1667, 0.3333, 0.1531], ["N", 0.3333, 0.6667, 0.1531], ["N", 0.3333, 0.1667, 0.1531], ["N", 0.5, 0.5, 0.1531], ["N", 0.6667, 0.8333, 0.1531], ["N", 0.5, 0.0, 0.1531], ["N", 0.6667, 0.3333, 0.1531], ["N", 0.8333, 0.6667, 0.1531], ["N", 0.8333, 0.1667, 0.1531], ["Ga", 0.0, 0.5, 0.1886], ["Ga", 0.1667, 0.8333, 0.1886], ["Ga", 0.0, 0.0, 0.1886], ["Ga", 0.1667, 0.3333, 0.1886], ["Ga", 0.3333, 0.6667, 0.1886], ["Ga", 0.3333, 0.1667, 0.1886], ["Ga", 0.5, 0.5, 0.1886], ["Ga", 0.6667, 0.8333, 0.1886], ["Ga", 0.5, 0.0, 0.1886], ["Ga", 0.6667, 0.3333, 0.1886], ["Ga", 0.8333, 0.6667, 0.1886], ["Ga", 0.8333, 0.1667, 0.1886], ["N", 0.1667, 0.6667, 0.2003], ["N", 0.3333, 1.0, 0.2003], ["N", 0.1667, 0.1667, 0.2003], ["N", 0.3333, 0.5, 0.2003], ["N", 0.5, 0.8333, 0.2003], ["N", 0.5, 0.3333, 0.2003], ["N", 0.6667, 0.6667, 0.2003], ["N", 0.8333, 1.0, 0.2003], ["N", 0.6667, 0.1667, 0.2003], ["N", 0.8333, 0.5, 0.2003], ["N", 0.0, 0.8333, 0.2003], ["N", 1.0, 0.3333, 0.2003], ["H", 0.3333, 1.0, 0.2188], ["H", 0.1667, 0.1667, 0.2188], ["H", 0.3333, 0.5, 0.2188], ["H", 0.5, 0.8333, 0.2188], ["H", 0.6667, 0.6667, 0.2188], ["H", 0.6667, 0.1667, 0.2188], ["H", 0.8333, 0.5, 0.2188], ["H", 0.0, 0.8333, 0.2188], ["H", 1.0, 0.3333, 0.2188], ["O", 0.263, 0.2332, 0.8541], ["O", 0.8371, 0.7687, 0.8896], ["O", 0.1956, 0.9069, 0.5418], ["Ca", 0.5907, 0.2997, 0.953], ["Ca", 0.6201, 0.5729, 0.6917], ["O", 0.7054, 0.6773, 0.7583], ["O", 0.7402, 0.9719, 0.9149], ["Ba", 0.3727, 0.27, 0.5746], ["O", 0.6654, 0.4126, 0.6693], ["O", 0.552, 0.5924, 0.8398], ["O", 0.5496, 0.1969, 0.9179], ["O", 0.4618, 0.6601, 0.7108], ["Ba", 0.4459, 0.7834, 0.6715], ["O", 0.6243, 0.9703, 0.7998], ["O", 0.4967, 0.0123, 0.9651], ["O", 0.9417, 0.205, 0.7964], ["Ca", 0.3997, 0.8384, 0.7787], ["O", 0.5294, 0.487, 0.5419], ["O", 0.5065, 0.1967, 0.5325], ["Ca", 0.2251, 0.994, 0.6778], ["O", 0.9951, 0.668, 0.9787], ["Ba", 0.1467, 0.4868, 0.7757], ["Ba", 0.431, 0.318, 0.8902], ["O", 0.8382, 0.6828, 0.7105], ["O", 0.2223, 0.7045, 0.7514], ["Ca", 0.4615, 0.5478, 0.7468], ["Ba", 0.5291, 0.662, 0.6127], ["O", 0.8582, 0.0513, 0.7421], ["O", 0.1739, 0.0769, 0.5979], ["Ba", 0.6622, 0.7442, 0.7974], ["Ba", 0.6042, 0.9176, 0.725], ["Ca", 0.8884, 0.8561, 0.738], ["Ca", 0.2207, 0.5951, 0.717], ["O", 0.1489, 0.1629, 0.6792], ["Ba", 0.5022, 0.0634, 0.8296], ["Ca", 0.1649, 0.1782, 0.947], ["Ba", 0.9645, 0.6141, 0.6813], ["O", 0.0198, 0.4474, 0.6998], ["Ba", 0.3581, 0.6763, 0.8319], ["O", 0.876, 0.1585, 0.6062], ["O", 0.1329, 0.4785, 0.8237], ["Ca", 0.2512, 0.9019, 0.7331], ["Ba", 0.1289, 0.9502, 0.8022], ["O", 0.6277, 0.3383, 0.8422], ["Ca", 0.4403, 0.559, 0.9497], ["O", 0.9013, 0.8847, 0.8305], ["Ba", 0.8734, 0.6762, 0.621], ["Ca", 0.707, 0.6595, 0.564], ["O", 0.0695, 0.7386, 0.5921], ["Ba", 0.4944, 0.3542, 0.6376], ["Ca", 0.04, 0.9036, 0.5724], ["O", 0.4114, 0.6368, 0.7842], ["O", 0.7205, 0.3238, 0.7626], ["Ba", 0.7913, 0.6364, 0.851], ["Ca", 0.3027, 0.2758, 0.7102], ["O", 0.6221, 0.7955, 0.9653], ["O", 0.5511, 0.8971, 0.6011], ["Ca", 0.6818, 0.0063, 0.9501], ["Ba", 0.4687, 0.9553, 0.5616], ["Ba", 0.6528, 0.111, 0.628], ["O", 0.0702, 0.8668, 0.6469], ["O", 0.4206, 0.099, 0.6536], ["Ba", 0.7266, 0.1491, 0.8872], ["O", 0.319, 0.4671, 0.5916], ["O", 0.8328, 0.8348, 0.5917], ["O", 0.9802, 0.9984, 0.9647], ["Ca", 0.7601, 0.9812, 0.5791], ["Ba", 0.0558, 0.3383, 0.5787], ["O", 0.2139, 0.0994, 0.9136], ["Ca", 0.0915, 0.1677, 0.765], ["O", 0.199, 0.3243, 0.5437], ["Ba", 0.0302, 0.0732, 0.6342], ["O", 0.6349, 0.8061, 0.5463], ["O", 0.7839, 0.3017, 0.9764], ["O", 0.3474, 0.1705, 0.9645], ["O", 0.971, 0.4582, 0.5445], ["Ca", 0.5617, 0.1891, 0.6862], ["Ba", 0.0331, 0.0341, 0.8764], ["Ca", 0.0949, 0.6781, 0.5559], ["O", 0.6526, 0.0395, 0.6838], ["O", 0.2175, 0.3852, 0.965], ["Ba", 0.8776, 0.3564, 0.8245], ["O", 0.8889, 0.6919, 0.543], ["Ba", 0.2762, 0.9356, 0.6174], ["O", 0.2382, 0.7885, 0.6952], ["Ca", 0.7548, 0.1371, 0.7709], ["Ca", 0.4399, 0.3574, 0.8274], ["O", 0.5809, 0.4925, 0.9677], ["Ca", 0.7536, 0.5203, 0.7419], ["Ca", 0.3518, 0.0348, 0.9337], ["O", 0.6479, 0.4993, 0.5956], ["O", 0.3686, 0.1145, 0.7115], ["O", 0.4836, 0.0081, 0.7512], ["Ba", 0.9528, 0.2057, 0.7004], ["O", 0.2506, 0.2238, 0.7984], ["O", 0.9174, 0.1916, 0.8538], ["Ca", 0.1176, 0.265, 0.8271], ["O", 0.5243, 0.1581, 0.5925], ["O", 0.7819, 0.1349, 0.5461], ["Ba", 0.8212, 0.7885, 0.9347], ["O", 0.5978, 0.9543, 0.8577], ["Ca", 0.4996, 0.2137, 0.7483], ["Ba", 0.7168, 0.3476, 0.5675], ["Ca", 0.3743, 0.5497, 0.5549], ["O", 0.5374, 0.6138, 0.6554], ["O", 0.5326, 0.4136, 0.7262], ["O", 0.1005, 0.9671, 0.7555], ["O", 0.2177, 0.3627, 0.7401], ["O", 0.305, 0.6949, 0.543], ["Ba", 0.598, 0.7556, 0.8847], ["O", 0.2938, 0.8596, 0.8126], ["Ca", 0.7911, 0.0136, 0.8293], ["O", 0.4833, 0.5457, 0.9129]]}, "definitions": "The barrier for holes is the channel's valence edge less the insulator's, and that for electrons is the insulator's conduction edge less the channel's. By our own rule, the glass's valence edge passes over one filled level for every 20 anions, which in oxides usually puts it 0.2 to 0.7 eV under the highest, and with nitrogen can put it further. Its conduction edge passes over up to as many empty levels that are spread over fewer than ten atoms.", "run_times": ["r²SCAN and HSE06 on the channel's crystal (4 atoms): 11 s on 16 vCPUs (Intel Xeon).", "melt, quench and vibrations of the glass with PET-MAD, 6 runs (100 atoms): 891 to 988 s each on 4 vCPUs (Intel Xeon).", "r²SCAN relaxation of the glass in the DFT code, 6 runs (100 atoms): 299 to 728 s each on 16 vCPUs (AMD EPYC, Intel Xeon).", "levels of the glass in the DFT code, once with HSE06 and twice with dielectric-dependent PBE0, 6 runs (100 atoms): 329 to 608 s each on 16 vCPUs (AMD EPYC, Intel Xeon).", "melt and quench of the insulator on the channel with PET-MAD, 10 runs (281 atoms): 590 to 2,289 s each on 16 vCPUs (AMD EPYC, Intel Xeon).", "r²SCAN relaxation of the stack in the DFT code, 10 runs (371 atoms): 544 to 1,800 s each on 16 vCPUs (AMD EPYC, Intel Xeon)."]}